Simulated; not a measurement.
{"formula": "CeRhPbH2", "space_group": "P6_3/mmc", "property": "orbital make-up of the electronic states", "method": {"name": "r²SCAN, with Löwdin's projections of the states", "program": "our DFT code", "known_error": "In our tests on 61 crystals, our DFT code and VASP agreed within 0.05 eV on a centre and 1 point on a share nine times in ten, but another choice of orbitals often changes a share by 10 to 60% of itself, and typically moves a centre by 0.1 eV, or by 0.3 for an early metal's d and 0.7 for a metal's p."}, "notes": ["Our DFT code projects the states on free atoms' orbitals, made orthogonal by Löwdin's method, and our own script averages over energy, so counts and shares are approximate.", "A shell's centre is the mean energy of the middle 80% of its filled states, over all its element's atoms, and its marks are the means around their 10% and 90% points. Its count includes its share of the bonds, so a formally empty shell has one too.", "Energies are from the Fermi level, and states are counted down to −12 eV, or −17 for Ce 5d, Pb 6s and Pb 6p. A shell may have gaps between its marks, so its centre is a mean and needn't be a level. Weight in a distant band can pull a mark far out, and the centre too.", "Densities of states are of both spins, and are converged to about 5%, except beside narrow peaks and in dips. Those at the Fermi level are averaged over about 0.1 eV, so beside a steep edge they take in its tail.", "The rest of the states lies in shells that aren't named, such as most elements' outer s, or in no orbital, as between the atoms. Most metals' empty p shells aren't projected on, so their neighbours' counts and shares take in part of that weight.", "The d shell of Ce is wide enough to take in part of the neighbours' states, so its weight in the filled states and at the Fermi level can be too high.", "These states are calculated without spin–orbit coupling, which would split Ce 4f and Pb 6p.", "The remaining notes are on the crystal's structure and ground state.", "r²SCAN leaves the 4f electron of trivalent Ce at the Fermi level, which can make an insulator a metal. A partly filled 4f shell has several states in r²SCAN, and a calculation can end in one that is up to 0.1 eV per atom above the lowest.", "r²SCAN can give a metal moments that are too large, or that the real one lacks, and can choose the wrong order."], "caution": "The crystal's structure or ground state is in some doubt; see the notes after the results.", "values": {"filled_shells": {"Ce 5d": {"electrons_per_atom": 1.9, "centre_eV": -2.94, "lower_mark_eV": -7.8, "upper_mark_eV": -0.3}, "Ce 4f": {"electrons_per_atom": 1.2, "centre_eV": -0.48, "lower_mark_eV": -1.7, "upper_mark_eV": -0.2}, "Rh 4d": {"electrons_per_atom": 8.4, "centre_eV": -2.6, "lower_mark_eV": -4.8, "upper_mark_eV": -1.3}, "Pb 6s": {"electrons_per_atom": 1.5, "centre_eV": -9.1, "lower_mark_eV": -9.8, "upper_mark_eV": -4.7}, "Pb 6p": {"electrons_per_atom": 2.5, "centre_eV": -2.58, "lower_mark_eV": -5.3, "upper_mark_eV": -0.4}, "H 1s": {"electrons_per_atom": 1.1, "centre_eV": -5.2, "lower_mark_eV": -7.4, "upper_mark_eV": -3.1}}, "states_at_the_fermi_level_per_eV_per_atom": 0.66, "mean_states_per_eV_per_atom_in_ranges_from_the_fermi_level": {"−1.5 to 0 eV": 0.51, "−0.3 to 0 eV": 0.47, "0 to 0.3 eV": 0.62, "0 to 1.5 eV": 1.26}, "shares_at_the_fermi_level_percent": {"Pb 6p": 27, "Ce 5d": 24, "Rh 4d": 23, "Ce 4f": 21, "H 1s": 2, "the rest": 3}, "states_at_the_fermi_level_per_eV_per_atom_of_its_element": {"Ce 5d": 0.78, "Ce 4f": 0.7, "Rh 4d": 0.76, "Pb 6s": 0.011, "Pb 6p": 0.88, "H 1s": 0.027}}, "structure": {"cell": {"a": 4.677, "c": 8.311}, "sites": [["Ce", "2a", 0, 0, 0], ["Rh", "2c", "1/3", "2/3", 0.25], ["Pb", "2d", "1/3", "2/3", 0.75], ["H", "4f", "1/3", "2/3", 0.047]], "relaxed_in": "r²SCAN", "starting_structure": "a calculated one, made by putting other elements into a structure from the Materials Project or the Crystallography Open Database and relaxing it with the learned potential PET-OMat"}, "ground_state": {"method": "r²SCAN", "program": "our DFT code", "energy_above_hull_meV_per_atom": 0, "magnetic_order": "ferromagnetic", "kind_of_order_is_decided_in_this_method": false}, "notes_on_the_results": {"notes": ["Within 1.5 eV of the Fermi level the density of states, per eV and atom and averaged over about 0.1 eV, is highest (4.21) at the upper end of that range. Within 1.5 eV of the Fermi level it is lowest (0.33) at the lower end of that range.", "The remaining notes are on the crystal's structure and ground state.", "The magnetic order is undecided, since the lowest states are too close to rank with confidence."]}, "run_times": {"this_property": ["Our DFT code, r²SCAN single point with density of states, 2 runs (10 atoms, 2,048-point k-mesh for the density of states, spin-polarised): 42 s (405 k-points) and 54 s (1,183 k-points) on 16 vCPUs (Intel Xeon)."]}}